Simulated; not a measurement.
{"formula": "K2Al2Si3O10", "space_group": "Fdd2", "property": "orbital make-up of the electronic states", "method": {"name": "r²SCAN, with Löwdin's projections of the states", "program": "our DFT code", "known_error": "In our tests on 61 crystals, our DFT code and VASP agreed within 0.05 eV on a centre and 1 point on a share nine times in ten, but another choice of orbitals often changes a share by 10 to 60% of itself, and typically moves a centre by 0.1 eV, or by 0.3 for an early metal's d and 0.7 for a metal's p."}, "notes": ["Our DFT code projects the states on free atoms' orbitals, made orthogonal by Löwdin's method, and our own script averages over energy, so counts and shares are approximate.", "A shell's centre is the mean energy of the middle 80% of its filled states, over all its element's atoms, and its marks are the means around their 10% and 90% points. Its count includes its share of the bonds, so a formally empty shell has one too.", "What a shell has below the lowest energy that is counted, as in the 2s bands of N, O and F, is left out, so its count can be short.", "Energies are from the valence-band top, and states are counted down to −12 eV, or −17 for K 3p. A shell may have gaps between its marks, so its centre is a mean and needn't be a level. Weight in a distant band can pull a mark far out, and the centre too.", "The shares of the highest filled and the lowest empty state are means over any states that are degenerate with them. Those within 0.3 eV can differ, since a flatter band nearby can outweigh that state.", "The remaining notes are on the crystal's structure and ground state.", "The gap in r²SCAN is typically 20 to 30% too narrow, by our tests."], "caution": "Some of these results are doubtful; see the notes after them.", "structure": {"cell": {"a": 16.891, "b": 18.171, "c": 6.496}, "sites": [["K", "16b", 0.0504, 0.1836, 0], ["Al", "16b", 0.035, 0.0977, 0.4847], ["Si", "8a", 0, 0, 0.8671], ["Si", "16b", 0.1063, 0.4716, 0.7427], ["O", "16b", 0.0422, 0.0637, 0.7353], ["O", "16b", 0.0524, 0.1936, 0.476], ["O", "16b", 0.0613, 0.4193, 0.9046], ["O", "16b", 0.0671, 0.4613, 0.5121], ["O", "16b", 0.1015, 0.057, 0.3095]], "relaxed_in": "r²SCAN", "starting_structure": "a calculated one from the Materials Project"}, "values": {"filled_shells": {"K 3p": {"electrons_per_atom": 6.0, "centre_eV": -11.32, "lower_mark_eV": -11.4, "upper_mark_eV": -11.3}, "Al 3p": {"electrons_per_atom": 0.7, "centre_eV": -3.33, "lower_mark_eV": -5.2, "upper_mark_eV": -1.2}, "Si 3p": {"electrons_per_atom": 0.9, "centre_eV": -4.01, "lower_mark_eV": -6.1, "upper_mark_eV": -1.8}, "O 2p": {"electrons_per_atom": 5.2, "centre_eV": -2.27, "lower_mark_eV": -5.4, "upper_mark_eV": -0.4}}, "shares_within_0.3_eV_of_the_valence_band_top_percent": {"O 2p": 98, "the rest": 2}, "shares_within_0.3_eV_of_the_conduction_band_bottom_percent": {"O 2p": 2, "Al 3p": 1, "Si 3p": 1, "the rest": 97}, "shares_of_the_highest_filled_state_percent": {"O 2p": 99, "the rest": 1}, "shares_of_the_lowest_empty_state_percent": {"the rest": 100}}, "ground_state": {"method": "r²SCAN", "program": "our DFT code", "energy_above_hull_meV_per_atom": 23, "magnetic_order": "none"}, "notes_on_the_results": {"notes": ["The highest energy at which K 3p holds most of the states is −11.24 eV, and the next band begins 3.40 eV above that.", "The rest of the states lies in shells that aren't named, such as most elements' outer s, or in no orbital, as between the atoms. At the conduction-band bottom it is so large that the named shells are a poor description. Most metals' empty p shells aren't projected on, so their neighbours' counts and shares take in part of that weight."]}, "run_times": {"this_property": ["Our DFT code, r²SCAN single point with density of states (34 atoms, 5×5×5 k-mesh, 10×10×10 k-mesh for the density of states): 2.7 min on 16 vCPUs (AMD EPYC)."]}}